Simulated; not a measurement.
{"formula": "TmTl3", "space_group": "Pm-3m", "property": "phonon spectrum", "method": {"name": "harmonic phonons by finite displacements in r²SCAN", "program": "Our DFT code for the forces and phonopy 4.13 for the interpolation, with our own scripts for the force constants and sums", "known_error": "In our tests on crystals that r²SCAN makes metals without moments, the entropy at 298 K was typically 2% from the measured one and at worst 13% too low (13 crystals), the highest optical frequency at Γ, without any longitudinal shift, typically 4% and at worst 14% (14), and the zone's boundary wasn't tested."}, "notes": ["The force constants are from frozen waves at 6 distinct wavevectors, on a superlattice that is at least 16 Å across.", "The electrons are smeared by 0.15 eV, which weakens any anomaly that comes from the Fermi surface.", "The sums over the modes are given whether or not the crystal survives to each temperature, and leave out anharmonicity, thermal expansion and the electrons' part.", "The sums also lack the part of the 4f electrons that are held in the core.", "The k-points can move a metal's low modes far: in our tests a denser mesh raised one by half in one metal, and made a large imaginary one real in another.", "An instability that the Fermi surface causes between the calculated wavevectors could be missed, as could a weak one to a uniform strain.", "The Debye temperature is that of a Debye spectrum with the same mean frequency, and can lie far from the usual one, which rests on the sound waves.", "The dispersion's lines are in the reciprocal axes of the conventional cell, and run from Γ up to the wave that doubles the primitive cell. A point with * is interpolated, which is least sure for the lowest branches, and can make a real mode imaginary.", "The vibrations are calculated without spin–orbit coupling, which can shift them with such heavy atoms.", "Our tests of these vibrations against measurement had no crystal with a partly filled 4f shell in the core.", "The remaining notes are on the crystal's structure and ground state.", "Tm is calculated as trivalent, with its 4f electrons held in the core, so their moment and levels are left out. Its PAW file is pslibrary's, regenerated with an added f projector that was set by agreement with VASP.", "The ground state's values with spin–orbit coupling are our DFT code's without it, plus the changes that VASP finds in r²SCAN, since our DFT code can't add it with our PAW files that hold 4f electrons in the core."], "structure": {"cell": {"a": 4.696}, "sites": [["Tm", "1a", 0, 0, 0], ["Tl", "3c", 0, 0.5, 0.5]], "relaxed_in": "r²SCAN", "starting_structure": "a measured one from the Crystallography Open Database"}, "values": {"has_imaginary_modes": false, "highest_frequency_cm-1": 110, "optical_frequencies_at_gamma_cm-1": [57, 57, 57, 64, 64, 64, 104, 104, 104], "frequencies_at_zone_boundary_cm-1": {"M": [30, 42, 46, 46, 67, 67, 70, 71, 84, 89, 89, 90], "R": [33, 33, 36, 36, 36, 51, 51, 51, 102, 110, 110, 110], "X": [42, 42, 43, 43, 63, 70, 73, 75, 83, 83, 88, 88]}, "dispersion_cm-1": {"(ζ, 0, 0)": {"ζ = 0": [0, 0, 0, 57, 57, 57, 64, 64, 64, 104, 104, 104], "ζ = 1/8*": [10, 10, 21, 57, 57, 58, 65, 65, 66, 102, 103, 103], "ζ = 1/4*": [21, 21, 41, 56, 56, 61, 69, 70, 70, 96, 99, 99], "ζ = 3/8*": [32, 32, 50, 50, 58, 63, 71, 77, 77, 86, 93, 93], "ζ = 1/2": [42, 42, 43, 43, 63, 70, 73, 75, 83, 83, 88, 88]}, "(ζ, ζ, 0)": {"ζ = 0": [0, 0, 0, 57, 57, 57, 64, 64, 64, 104, 104, 104], "ζ = 1/8*": [12, 15, 31, 57, 59, 59, 64, 65, 70, 100, 102, 102], "ζ = 1/4": [23, 33, 54, 57, 58, 60, 63, 67, 82, 92, 94, 96], "ζ = 3/8*": [31, 44, 49, 52, 52, 66, 69, 78, 82, 88, 90, 91], "ζ = 1/2": [30, 42, 46, 46, 67, 67, 70, 71, 84, 89, 89, 90]}, "(ζ, ζ, ζ)": {"ζ = 0": [0, 0, 0, 57, 57, 57, 64, 64, 64, 104, 104, 104], "ζ = 1/8*": [16, 16, 38, 57, 59, 59, 67, 67, 70, 98, 101, 101], "ζ = 1/4*": [30, 30, 51, 52, 52, 65, 68, 68, 74, 93, 98, 98], "ζ = 3/8*": [35, 35, 41, 48, 48, 50, 50, 50, 97, 101, 106, 106], "ζ = 1/2": [33, 33, 36, 36, 36, 51, 51, 51, 102, 110, 110, 110]}}, "density_of_states": {"bin_width_cm-1": 10, "percent_of_modes": [0, 1, 3, 10, 15, 19, 12, 10, 9, 17, 4]}, "mean_frequency_cm-1": 65, "mean_frequency_by_element_cm-1": {"Tm": 69, "Tl": 64}, "debye_temperature_of_the_mean_frequency_K": 124, "widest_gap_cm-1": 0, "zero_point_energy_meV_per_atom": 12.1, "vibrational_free_energy_meV_per_atom": {"50 K": 9, "100 K": -3, "200 K": -43, "298 K": -95, "600 K": -299, "1000 K": -631}, "vibrational_entropy_J_per_K_mol_atoms": {"50 K": 14.7, "100 K": 29.4, "200 K": 46.0, "298 K": 55.8, "600 K": 73.2, "1000 K": 85.9}, "isochoric_heat_capacity_J_per_K_mol_atoms": {"50 K": 18.6, "100 K": 23.0, "200 K": 24.4, "298 K": 24.7, "600 K": 24.9, "1000 K": 24.9}, "isochoric_specific_heat_at_298_K_J_per_g_K": 0.126, "mean_on_site_force_constant_N_per_m": {"Tm": 52, "Tl": 55}, "rms_displacement_along_one_axis_at_298_K_Å": {"Tm": 0.126, "Tl": 0.125}, "rms_displacement_along_one_axis_at_0_K_Å": {"Tm": 0.041, "Tl": 0.039}}, "ground_state": {"method": "r²SCAN", "program": "our DFT code", "energy_above_hull_meV_per_atom": 0, "magnetic_order_without_4f_moments": "none"}, "notes_on_the_results": {"notes": ["The zone's boundary is listed only where a wave doubles the cell. The softest mode there has 100% of its kinetic energy on Tl. Tl moves furthest.", "The spectrum has no gap wider than 6 cm⁻¹."]}, "run_times": {"this_property": ["Our DFT code, r²SCAN single point (4 atoms, 12×12×12 k-mesh): 24 s on 4 vCPUs (Intel Xeon).", "Our DFT code, r²SCAN single point, 10 runs: from 54 s (4 atoms, 12×12×12 k-mesh) to 3.3 min (16 atoms, 432 k-points) on 16 vCPUs, summing to 17 min.", "phonopy, phonon spectrum and thermal properties from given force constants (4 atoms): 2 s on 4 vCPUs (AMD EPYC).", "phonopy, phonon density of states from given force constants (4 atoms): 3 s on 4 vCPUs (AMD EPYC).", "phonopy, phonon dispersion from given force constants (4 atoms): 2 s on 4 vCPUs (AMD EPYC).", "Together these used 4.6 vCPU-hours."]}}